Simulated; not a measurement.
{"formula": "WTe2", "space_group": "Pmn2_1", "property": "one free layer's structure and bands, and the energy to peel it off the crystal", "method": {"name": "r²SCAN+rVV10", "program": "dft", "known_error": "In our tests its exfoliation energies lay within the wide scatter of measurements for three crystals and 35% under the one measurement for a fourth, and of gapless layers only graphene has been compared, whose work function it put 0.3 eV too low."}, "notes": ["The layer's values leave out spin–orbit coupling.", "The shortest contact between the crystal's layers is Te–Te.", "The layer was relaxed with about 14 Å of vacuum between its images, keeping its symmetry, and wasn't tested for distortions or unstable vibrations. Its cell is converged to about 0.3% by its stress, with any steps made between relaxations in fixed cells.", "The space group and the ground state are the bulk crystal's, as are the sizes of the errors in the later notes, though their warnings about the method hold for the layer too."], "caution": "Some of these results are doubtful; see the notes after them.", "values": {"exfoliation_energy_meV_per_Å2": 20.8, "exfoliation_energy_meV_per_atom": 76, "layer_band_gap_eV": 0.0, "layer_states_at_fermi_level_per_eV_per_atom": 0.13, "layer_band_overlap_eV": 0.06, "layer_work_function_eV": 4.63, "layer_magnetic_order": "none", "layer_thickness_between_outermost_nuclei_Å": 4.15, "layer_strain_when_freed_percent": {"least": -0.4, "greatest": 0.1}, "layer_spacing_in_the_crystal_Å": 7.19, "shortest_contact_between_layers_Å": 4.06}, "structure": {"free_layer": {"layer_group_in_its_standard_setting": "p2_1/m11", "cell": {"a": 3.484, "b": 6.282, "gamma": 90.0}, "columns": ["element", "x", "y", "height_Å"], "atoms": [["W", 0.75, 0.1783, -0.099], ["W", 0.25, 0.8217, 0.099], ["Te", 0.25, 0.081, -2.073], ["Te", 0.75, 0.5729, -1.468], ["Te", 0.25, 0.4271, 1.468], ["Te", 0.75, 0.919, 2.073]], "relaxed_in": "r²SCAN+rVV10"}, "bulk_crystal": {"cell": {"a": 3.5, "b": 6.278, "c": 14.379}, "sites": [["W", "2a", 0, 0.0565, 0], ["W", "2a", 0, 0.5882, 0.4852], ["Te", "2a", 0, 0.1921, 0.3914], ["Te", "2a", 0, 0.3144, 0.8481], ["Te", "2a", 0, 0.6603, 0.0938], ["Te", "2a", 0, 0.8453, 0.6372]], "relaxed_in": "r²SCAN+rVV10", "starting_structure": "a calculated one from the Materials Project"}}, "ground_state": {"method": "r²SCAN+rVV10", "program": "dft", "energy_above_hull_meV_per_atom": 0, "magnetic_order": "none"}, "notes_on_the_results": {"notes": ["The layer's bands overlap only slightly, and the method makes gaps too narrow, so the real layer may have one.", "The remaining notes are on the crystal's structure and ground state.", "The ground state's bands, in r²SCAN+rVV10, touch or overlap only slightly, and that functional can close a real gap."]}, "run_times": {"this_property": ["r²SCAN+rVV10 single point, 9 runs: from 32 s (6 atoms, 144 k-points, spin-polarised, cell with vacuum) to 2.8 min (12 atoms, 720 k-points) on 16 vCPUs, summing to 14 min.", "r²SCAN+rVV10 single point, 2 runs (6 atoms, 144 k-points, cell with vacuum): 35 to 45 s each on 4 vCPUs.", "r²SCAN+rVV10 relaxation in a fixed cell, 4 runs (6 atoms, 144 k-points, cell with vacuum, 3 steps): 25 to 61 s each on 16 vCPUs, summing to 2.8 min.", "r²SCAN+rVV10 single point with band energies, 3 runs (6 atoms, 144 k-points, cell with vacuum): from 16 s (bands at 46 k-points) to 24 s (bands at 188 k-points) on 16 vCPUs, summing to 57 s.", "Together these used 5.0 vCPU-hours."]}}